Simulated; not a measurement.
{"formula": "YBi(AsO4)2", "space_group": "I-4m2", "property": "surface energy and band edges", "of": {"face": "(1 0 1)", "terminations": ["Bi, with 2 O at 0.35 Å beneath it as cut", "Y, with 2 O at 0.39 Å beneath it as cut"]}, "method": {"name": "r²SCAN on a slab, with HSE06 for the band edges that are marked so", "program": "dft", "known_error": "In our tests on ten faces, ionisation energies were on average 0.4 eV off in HSE06 and 0.8 in r²SCAN, and up to 1.1 and 1.7 too low (MgO), and seven faces' affinities 0.3 and 0.4 eV off on average, and up to 0.9 and 1.2; the surface energy is untested."}, "notes": ["The cut breaks 8.7 Bi–O (2.37 to 2.49 Å) and 8.7 Y–O (2.34 to 2.42 Å) bonds per nm², for the two new faces together.", "The slab's two sides differ, so its energy and stress are their means, and any pair of numbers is in the order of the terminations.", "The slab is bare and stoichiometric. A learned potential (PET-OMat) chose its cut and starting positions, from which r²SCAN relaxed it, with its middle held. A reconstruction may have been missed.", "The remaining notes are on the crystal's structure and ground state.", "With spin–orbit coupling a gap in r²SCAN is usually too narrow, so it needn't be nearer the real one than the gap without."], "structure": {"cell": {"a": 7.176, "c": 6.371}, "sites": [["Y", "2a", 0, 0, 0], ["Bi", "2c", 0, 0.5, 0.25], ["As", "2b", 0, 0, 0.5], ["As", "2d", 0, 0.5, 0.75], ["O", "8i", 0.1764, 0, 0.676], ["O", "8i", 0.3171, 0, 0.0825]], "relaxed_in": "r²SCAN", "starting_structure": "a calculated one, made by putting other elements into a structure from the Materials Project or the Crystallography Open Database and relaxing it with the learned potential PET-OMat", "slab": {"atoms": 60, "thickness_A": 23.8, "surface_cell": {"a": 5.99, "b": 5.99, "gamma": 106.4}}}, "values": {"mean_surface_energy_J_per_m2": 0.79, "ionisation_energy_eV": [6.01, 5.52], "electron_affinity_eV": [2.1, 1.61], "ionisation_energy_hse06_eV": [6.51, 6.06], "electron_affinity_hse06_eV": [1.77, 1.32], "mean_tensile_surface_stress_averaged_over_directions_N_per_m": 0.9, "outer_atoms_move_out_from_slab_middle_A": [{"Bi": -0.21}, {"Y": -0.4}]}, "ground_state": {"method": "r²SCAN", "program": "dft", "energy_above_hull_meV_per_atom": 13, "magnetic_order": "none"}, "notes_on_the_results": {"notes": ["The values leave out spin–orbit coupling, which takes the crystal's gap from 3.90 to 3.33 eV, and can move both band edges.", "The remaining notes are on the crystal's structure and ground state.", "Without spin–orbit coupling, a wide gap in r²SCAN of an oxide of Bi is typically within about 10% of the measured edge of absorption."]}, "run_times": {"this_property": ["The learned potential PET-OMat, first guess at the structure, which DFT may not use (12 atoms): 10 s on 4 vCPUs (AMD EPYC).", "The learned potential PET-OMat, screening and relaxations of candidate slabs, 3 runs (at most 128 atoms): from 1.9 min (1 face) to 5.8 min (13 faces) on 16 vCPUs, summing to 11 min.", "r²SCAN relaxation in a fixed cell, 6 runs (9 k-points, cell with vacuum): from 11 s (36 atoms, 6 steps) to 54 s (60 atoms, 6 steps) on 16 vCPUs, summing to 2.5 min.", "r²SCAN single point, 7 runs: from 17 s (12 atoms, 80 k-points) to 59 s (36 atoms, 12 k-points, cell with vacuum) on 4 vCPUs (Intel Xeon), summing to 4.4 min.", "r²SCAN single point, 7 runs (cell with vacuum): from 12 s (48 atoms, 16 k-points) to 44 s (60 atoms, 16 k-points) on 16 vCPUs, summing to 3.5 min.", "r²SCAN single point with band energies, 3 runs (cell with vacuum): from 30 s (48 atoms, 16 k-points, bands at 38 k-points) to 33 s (60 atoms, 12 k-points, bands at 16 k-points) on 16 vCPUs (AMD EPYC), summing to 95 s.", "r²SCAN single point with band energies, 2 runs (12 atoms, bands at 1 k-point): 9 s (32 k-points) and 9 s (45 k-points) on 4 vCPUs (Intel Xeon).", "HSE06 single point with band energies (12 atoms, 32 k-points, bands at 1 k-point): 23 s on 16 vCPUs (AMD EPYC).", "HSE06 single point, 3 runs (36 atoms, cell with vacuum): from 19 s (4 k-points) to 2.1 min (9 k-points) on 16 vCPUs, summing to 4.4 min.", "Together these used 6.5 vCPU-hours.", "These runs were for 3 cuts of its faces together."]}}